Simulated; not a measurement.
{"formula": "Tl3AcOs2O9", "space_group": "P-3m1", "property": "relaxed structure and formation energy", "method": {"name": "r²SCAN", "program": "our DFT code", "known_error": "On oxides and halides in our tests, it missed measured formation enthalpies by 0.07 eV per atom and volumes by 1% on average."}, "notes": ["A learned potential took the relaxation's first steps, and DFT finished it. No distortion of lower symmetry was looked for, except any that an order of spins or orbitals brings, so the crystal may be unstable against one.", "The values with spin–orbit coupling rest on a further run, with no atom moved and the spins started along c. All the others leave it out. In our tests on six compounds, our DFT code and VASP differed by 0.01 eV per atom on average in the coupling's effect on the formation energy.", "The hull is built from a list of measured and predicted phases of these elements, in the same method. Most of those were relaxed by a learned potential and then loosely by DFT, which in a few left the potential's cell as it was.", "In our tests the cohesive energies of 22 transition metals missed by 0.4 eV per atom on average, and a compound carries its elements' errors in proportion.", "Without spin–orbit coupling, which lowers free atoms of Tl, Pb, Bi and Po, the cohesive energy is too high.", "The states at the Fermi level are averaged over about 0.1 eV.", "A label such as Tl1 counts that element's sites, in the structure's order.", "The formation energy is relative to hcp Tl, fcc Ac, hcp Os and O₂ molecules.", "Our list of phases has no other structure of this formula, so none was compared.", "Actinium has no stable isotope, so this crystal is radioactive.", "Without a U, r²SCAN can turn an insulating oxide or halide with moments into a metal.", "The magnetic orders were compared without spin–orbit coupling, which is strong on Os, and can change which is lowest.", "r²SCAN can give a metal moments that are too large, or that the real one lacks, and can choose the wrong order."], "caution": "Some of these results are doubtful; see the notes after them.", "values": {"formation_energy_eV_per_atom": -1.432, "energy_above_hull_meV_per_atom": 85, "cohesive_energy_eV_per_atom": 4.87, "band_gap_eV": 0.0, "states_at_fermi_level_per_eV_per_atom": 0.42, "unenhanced_sommerfeld_coefficient_mJ_per_K2_per_mol_of_atoms": 0.99, "density_g_per_cm3": 10.14, "volume_Å3_per_atom": 14.91, "magnetic_order": "antiferromagnetic", "kind_of_order_is_decided_in_this_method": true, "net_moment_μB_per_formula_unit": 0.0, "formation_energy_with_spin_orbit_eV_per_atom": -1.403, "band_gap_with_spin_orbit_eV": 0.0, "states_at_fermi_level_with_spin_orbit_per_eV_per_atom": 0.39, "dimensions_of_bonding": 3, "is_polar": false, "nearest_neighbours_Å": {"Os–O": 1.85, "Ac–O": 2.47, "Tl–O": 2.84}, "neighbours": {"Tl1": "12 O (6 at 2.84 and 6 at 2.92 Å) [TlO₁₂ cuboctahedron]", "Tl2": "9 O (3 at 2.86 and 6 at 2.92 Å) [3 more O at 3.47 Å]", "Ac": "6 O at 2.47 Å [AcO₆ octahedron, angles 81 to 99°]", "Os": "6 O (3 at 1.85 and 3 at 2.01 Å) [OsO₆ octahedron]", "O1": "2 Os at 2.01 Å (180° apart) and 4 Tl (2 at 2.86 and 2 at 2.92 Å)", "O2": "1 Os at 1.85 Å, 1 Ac at 2.47 Å and 3 Tl (1 at 2.84 and 2 at 2.92 Å)"}, "shortest_distances_of_other_pairs_Å": {"Tl–Os": 3.42, "Tl–Ac": 3.68}, "lowest_mixture_of_other_formulas": [{"formula": "Tl3OsO5", "space_group": "P3_1", "share_of_atoms": 0.538, "formation_energy_eV_per_atom": -0.978, "structure_is_by_analogy": true}, {"formula": "Ac3Os2O10", "space_group": "C2/m", "share_of_atoms": 0.282, "formation_energy_eV_per_atom": -2.552, "structure_is_by_analogy": true}, {"formula": "Tl8Os8O25", "space_group": "P1", "share_of_atoms": 0.105, "formation_energy_eV_per_atom": -1.073, "structure_is_by_analogy": true}, {"formula": "Ac4Os6O19", "space_group": "I23", "share_of_atoms": 0.074, "formation_energy_eV_per_atom": -2.122, "structure_is_by_analogy": true}], "energy_above_that_mixture_meV_per_atom": 85}, "structure": {"cell": {"a": 5.832, "c": 7.589}, "sites": [["Tl", "1a", 0, 0, 0], ["Tl", "2d", "1/3", "2/3", 0.3051], ["Ac", "1b", 0, 0, 0.5], ["Os", "2d", "1/3", "2/3", 0.8545], ["O", "3e", 0.5, 0, 0], ["O", "6i", 0.1826, 0.8174, 0.7155]], "relaxed_in": "r²SCAN", "before_relaxation": {"source": "a calculated one from the Alexandria database", "space_group": "P-3m1", "cell": {"a": 5.899, "c": 7.565}, "sites": [["Tl", "1a", 0, 0, 0], ["Tl", "2d", "1/3", "2/3", 0.3218], ["Ac", "1b", 0, 0, 0.5], ["Os", "2d", "1/3", "2/3", 0.8572], ["O", "3e", 0.5, 0, 0], ["O", "6i", 0.1831, 0.8169, 0.7121]]}}, "notes_on_the_results": {"notes": ["Through its 12 O, Tl1 shares faces with 6 Tl, 2 Ac and 6 Os, and corners with 6 Tl. Through its 9 O, Tl2 shares faces with 3 Tl and 4 Os, edges with 3 Ac, and corners with 9 Tl. Through its 6 O, Ac shares faces with 2 Tl, edges with 6 Tl, and corners with 6 Os. Through its 6 O, Os shares faces with 7 Tl, and corners with 3 Ac and 3 Os (Os–O–Os 180°).", "In its magnetic order, a distortion shifts atoms by up to 0.01 Å, which is averaged out in the structure that is given."]}, "run_times": {"relaxation_and_ground_state": ["The learned potential PET-MAD, first guess at the structure, which DFT may not use (15 atoms): 11 s on 4 vCPUs (AMD EPYC).", "Our DFT code, r²SCAN single point, 9 runs (15 atoms): from 6 s (100 k-points, light settings) to 22 s (100 k-points, spin-polarised, light settings) on 4 vCPUs (AMD EPYC), summing to 2.2 min.", "Our DFT code, r²SCAN single point, 13 runs: from 16 s (15 atoms, 525 k-points) to 2.8 min (30 atoms, 72 k-points, spin-polarised, light settings) on 16 vCPUs, summing to 14 min.", "Our DFT code, r²SCAN relaxation, 5 runs (spin-polarised, 7 steps): from 47 s (15 atoms, 240 k-points) to 2.6 min (30 atoms, 90 k-points) on 16 vCPUs, summing to 7.4 min.", "Our DFT code, r²SCAN single point with band energies (30 atoms, 200 k-points, bands at 164 k-points, spin-polarised): 4.5 min on 16 vCPUs (Intel Xeon).", "Our DFT code, r²SCAN single point with density of states (30 atoms, 48 k-points, 384-point k-mesh for the density of states, spin-polarised): 2.6 min on 16 vCPUs (Intel Xeon).", "Our DFT code, r²SCAN+SOC single point with density of states, 2 runs (30 atoms, 48 k-points, 384-point k-mesh for the density of states): 15 to 18 min each on 16 vCPUs (AMD EPYC).", "Together these used 17 vCPU-hours."]}}